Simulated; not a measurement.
{"material": "amorphous SiO₂/largely crystalline HfO₂ with an oxide layer of 75% Y and 25% Ta", "family": "dipole layers between amorphous silica and largely crystalline hafnia", "design": {"dopant": "Y", "codopant": "Ta", "share": 25}, "added_cations_1e14_per_cm2": {"Ta": 1.81, "Y": 5.44}, "method": "Learned potentials made this structure. NEP89 quenched the two films, and PET-MAD relaxed them, and then, with every mass set to 25 u, melted the middle of the stack at 5000 K, held it at 3200 K for 4.5 ps, cooled it to 1400 K in 9 ps and then to 100 K, and relaxed it. r²SCAN at 500 eV (PAW, Γ point, dipole correction) then relaxed it for up to 12 steps, towards 0.12 eV/Å. Atoms tagged 0 stayed where the potentials put them, and those tagged 2 moved as one body. The undoped stacks' and crystalline oxides' values were calculated beforehand in the DFT code, with the same PAW files. A threshold shift is the vacuum step of a blank, which is the same stack with a layer of HfO₂, less this stack's.", "check_against_measurements": "This method missed its check: for six elements, differences between mean shifts were 0.32 V off, where 0.25 was allowed and predicting no change gives 0.44. That supports a large change's direction, and not its size. The other quantities are unchecked. Measured with Y alone, in other stacks: −0.14 V for 0.1 nm of its oxide, and −0.22 V for 0.7 nm (Zheng et al., IEEE Transactions on Electron Devices, 2022).", "limits": "There is no silicon channel, gate metal or fixed charge, and the layer was put at the interface by hand. The potentials have no explicit long-range electrostatics. PET-MAD's energies favour large dipoles more than r²SCAN's do, so it probably exaggerates differences between layers. The slab's free faces can set its gap. The melt's height is fixed by an assumed volume for each oxide, which the added thickness mostly repeats.", "note": "This is one small glass. Its step scatters from glass to glass by 0.6 to 1.2 V, depending on the layer, so only the mean of many is a prediction. A state's shares are as the DFT code divides it among the atoms, and another division would give other shares.", "zero_of_the_shifts": "The blank only adds HfO₂ to HfO₂, which should shift nothing, yet its vacuum step lies 0.26 ± 0.05 V from that of the stack with no layer, for an unknown cause. So the zero of these shifts is unsure by about that much, and those from the blank were mostly more negative than the measured ones. This layer's mean shift is negative from the blank and positive from the stack with no layer, so the calculation doesn't show which way it moves a threshold.", "threshold_shift_of_all_cells_V": {"mean": -0.205, "standard_error": 0.072, "cells": 128, "mean_from_the_stack_with_no_layer": 0.06}, "r2SCAN": {"vacuum_step_hafnia_less_silica_eV": -0.615, "slab_gap_eV": 3.582, "highest_filled_state_shares": {"Si": 0.02, "O": 0.94, "Hf": 0.0, "Y": 0.04, "Ta": 0.0}, "lowest_empty_state_shares": {"Si": 0.0, "O": 0.39, "Hf": 0.19, "Y": 0.02, "Ta": 0.4}, "threshold_shift_V": -0.346, "largest_force_left_eV_per_angstrom": 0.116, "dopants": {"Ta": {"effective_coordination_number": 5.18, "oxygen_bond_angstrom": 1.945, "share_of_its_oxygens_on_Si": 0.18, "share_of_its_oxygens_on_Hf": 0.73}, "Y": {"effective_coordination_number": 5.16, "oxygen_bond_angstrom": 2.245, "share_of_its_oxygens_on_Si": 0.35, "share_of_its_oxygens_on_Hf": 0.61}}, "Si_O_Si_bridges": 42, "oxygens_on_one_Si": 12, "O_O_bonds": 0}, "structure_from_the_learned_potentials": {"cell_angstrom": [10.5, 10.5, 29.0], "elements": "Si O Si O O Si Si O Si O O O O Si O Si O O O O Si O Si O O Si Si Si O O O O Si O O Si O O O Si O O O Si O Si O O O O O O O Si Si O O O O O O O Si Si Si O Si O O Si O O Hf Hf Hf Hf Hf O O O Hf Hf O Hf Hf O O O O O O Hf O O O O O O Hf Hf O Hf O O O O O O Hf O O O Hf O Hf O Hf Hf O O O O O Hf O Hf O O O O O Hf Hf O Hf Hf O O O O O O O O O Y Y O O O Y Y O O O O O O O O Ta Y O O Y Ta", "tags": "1111001010010000000001011110000101010010101000101011001100011111111100112221222221112211211212121111121211121212221211212212121212211221211121221111111111111111111111", "positions_angstrom": [[7.127, 4.789, 8.881], [2.121, 3.656, 10.35], [3.224, 2.621, 10.814], [0.201, 0.1, 12.535], [0.617, 8.298, 5.558], [5.634, 7.336, 8.239], [8.547, 4.257, 11.482], [6.863, 6.361, 8.689], [9.913, 9.413, 11.698], [8.092, 10.269, 7.635], [0.619, 5.64, 5.694], [4.812, 7.904, 9.506], [3.835, 1.949, 5.068], [0.667, 4.243, 6.524], [4.625, 6.351, 7.413], [8.202, 0.136, 6.04], [4.425, 3.103, 7.31], [7.179, 9.641, 5.228], [0.771, 4.534, 8.123], [8.822, 2.155, 8.269], [4.677, 1.736, 8.148], [5.833, 4.251, 9.704], [8.435, 2.931, 6.902], [2.38, 9.022, 9.759], [7.064, 3.9, 12.016], [4.382, 6.601, 12.823], [5.672, 4.339, 11.328], [1.352, 7.004, 6.154], [7.817, 1.752, 5.917], [5.42, 7.312, 5.067], [9.778, 3.491, 6.202], [10.309, 9.462, 10.122], [3.579, 0.453, 5.711], [9.696, 3.177, 11.662], [2.006, 3.444, 6.091], [3.352, 7.784, 10.218], [9.753, 10.49, 5.56], [1.272, 7.04, 7.788], [4.987, 7.402, 14.15], [5.799, 8.831, 5.633], [4.528, 3.238, 11.714], [2.869, 7.014, 5.606], [2.632, 1.645, 12.01], [7.788, 0.97, 8.683], [6.238, 1.427, 8.472], [0.658, 9.84, 6.056], [8.422, 4.425, 9.803], [2.009, 0.063, 5.501], [0.128, 6.169, 10.099], [0.725, 9.852, 7.665], [7.98, 0.773, 10.247], [10.399, 7.951, 12.194], [3.978, 0.544, 7.289], [3.627, 3.347, 5.914], [10.366, 6.413, 11.717], [1.226, 1.041, 9.539], [5.976, 8.555, 7.226], [4.214, 4.76, 5.315], [7.401, 4.099, 7.425], [2.693, 6.345, 9.734], [8.912, 5.752, 12.008], [3.952, 1.848, 9.589], [5.412, 6.902, 15.742], [1.29, 5.981, 9.007], [7.279, 0.229, 11.683], [5.41, 5.857, 11.807], [1.103, 9.974, 9.263], [0.974, 5.641, 12.538], [4.566, 9.791, 5.15], [4.319, 6.324, 5.81], [8.332, 9.5, 11.972], [3.574, 7.672, 11.856], [6.838, 4.362, 22.402], [9.426, 2.608, 23.5], [4.175, 9.611, 23.493], [1.763, 5.338, 14.279], [9.428, 9.608, 23.498], [8.279, 0.862, 23.926], [5.429, 6.109, 21.917], [2.708, 6.11, 22.113], [1.592, 4.362, 22.404], [5.459, 6.238, 19.803], [5.542, 5.306, 16.028], [2.756, 0.829, 18.582], [9.425, 6.107, 23.499], [5.469, 4.364, 23.876], [9.204, 4.562, 19.409], [1.229, 4.458, 20.252], [0.219, 7.863, 23.866], [1.38, 3.135, 14.068], [6.546, 2.535, 18.172], [1.592, 7.862, 22.396], [6.705, 0.935, 20.317], [8.278, 4.362, 23.928], [8.729, 6.268, 16.888], [0.218, 4.357, 23.874], [9.517, 8.85, 16.657], [9.562, 2.834, 17.238], [0.243, 9.464, 19.707], [5.867, 0.798, 16.574], [4.29, 0.704, 19.912], [6.841, 7.856, 22.398], [2.668, 0.355, 14.248], [2.705, 2.613, 22.116], [3.988, 10.462, 17.205], [4.094, 7.482, 16.553], [6.183, 4.239, 20.232], [0.18, 2.604, 21.918], [0.726, 3.129, 16.133], [7.959, 6.107, 22.106], [6.754, 7.939, 20.309], [5.426, 2.619, 21.917], [6.842, 0.861, 22.398], [2.705, 9.612, 22.105], [5.622, 9.596, 19.808], [5.468, 0.863, 23.865], [9.495, 0.434, 16.739], [4.237, 4.038, 16.974], [8.279, 7.854, 23.926], [1.373, 7.742, 20.277], [7.954, 2.613, 22.111], [3.028, 7.865, 23.923], [7.78, 0.844, 16.097], [4.176, 2.613, 23.503], [9.674, 0.434, 18.749], [1.589, 0.861, 22.399], [4.068, 5.512, 18.563], [3.028, 0.86, 23.924], [6.629, 9.682, 18.072], [0.177, 9.612, 21.912], [5.469, 7.862, 23.869], [10.475, 6.954, 16.33], [7.792, 7.911, 17.817], [3.028, 4.364, 23.933], [4.177, 6.112, 23.502], [0.005, 6.034, 19.822], [5.428, 9.607, 21.91], [0.881, 6.364, 17.967], [6.68, 7.778, 16.12], [3.992, 2.753, 18.645], [0.184, 6.106, 21.919], [9.414, 7.921, 19.292], [0.219, 0.856, 23.872], [7.951, 9.608, 22.116], [0.078, 5.01, 15.521], [0.033, 2.655, 19.526], [7.924, 4.375, 17.685], [0.294, 1.216, 15.317], [5.707, 10.36, 11.572], [6.841, 6.216, 18.439], [2.792, 7.405, 18.356], [3.601, 9.226, 15.333], [7.244, 1.322, 12.861], [4.33, 8.034, 19.663], [1.581, 7.224, 15.099], [3.573, 5.42, 13.527], [2.513, 4.305, 16.128], [1.695, 9.519, 18.26], [4.991, 2.479, 15.938], [5.338, 10.38, 14.893], [5.544, 2.43, 19.769], [5.145, 1.209, 13.153], [1.404, 0.806, 20.225], [1.524, 2.225, 17.797], [0.202, 2.854, 9.809], [1.345, 1.309, 13.468]]}, "structure_after_r2SCAN": {"cell_angstrom": [10.5, 10.5, 29.0], "elements": "Si O Si O O Si Si O Si O O O O Si O Si O O O O Si O Si O O Si Si Si O O O O Si O O Si O O O Si O O O Si O Si O O O O O O O Si Si O O O O O O O Si Si Si O Si O O Si O O Hf Hf Hf Hf Hf O O O Hf Hf O Hf Hf O O O O O O Hf O O O O O O Hf Hf O Hf O O O O O O Hf O O O Hf O Hf O Hf Hf O O O O O Hf O Hf O O O O O Hf Hf O Hf Hf O O O O O O O O O Y Y O O O Y Y O O O O O O O O Ta Y O O Y Ta", "tags": "1111001010010000000001011110000101010010101000101011001100011111111100112221222221112211211212121111121211121212221211212212121212211221211121221111111111111111111111", "positions_angstrom": [[7.122, 4.781, 8.868], [2.084, 3.512, 10.46], [3.224, 2.474, 10.823], [0.134, -0.035, 12.303], [0.617, 8.298, 5.558], [5.634, 7.336, 8.239], [8.507, 4.197, 11.467], [6.863, 6.361, 8.689], [9.807, 9.259, 11.562], [8.092, 10.269, 7.635], [0.619, 5.64, 5.694], [4.772, 7.899, 9.478], [3.835, 1.949, 5.068], [0.667, 4.243, 6.524], [4.625, 6.351, 7.413], [8.202, 0.136, 6.04], [4.425, 3.103, 7.31], [7.179, 9.641, 5.228], [0.771, 4.534, 8.123], [8.822, 2.155, 8.269], [4.677, 1.736, 8.148], [5.843, 4.112, 9.6], [8.435, 2.931, 6.902], [2.32, 8.955, 9.778], [7.027, 3.811, 11.97], [4.422, 6.424, 12.627], [5.661, 4.198, 11.216], [1.352, 7.004, 6.154], [7.817, 1.752, 5.917], [5.42, 7.312, 5.067], [9.778, 3.491, 6.202], [10.214, 9.253, 9.992], [3.579, 0.453, 5.711], [9.651, 3.116, 11.629], [2.006, 3.444, 6.091], [3.324, 7.737, 10.195], [9.753, 10.49, 5.56], [1.272, 7.04, 7.788], [5.138, 7.087, 13.944], [5.799, 8.831, 5.633], [4.538, 3.117, 11.657], [2.869, 7.014, 5.606], [2.786, 1.372, 11.958], [7.788, 0.97, 8.683], [6.238, 1.427, 8.472], [0.658, 9.84, 6.056], [8.404, 4.429, 9.8], [2.009, 0.063, 5.501], [0.089, 6.128, 10.076], [0.725, 9.852, 7.665], [8.016, 0.764, 10.237], [10.341, 7.859, 12.167], [3.978, 0.544, 7.289], [3.627, 3.347, 5.914], [10.33, 6.321, 11.697], [1.119, 0.93, 9.636], [5.976, 8.555, 7.226], [4.214, 4.76, 5.315], [7.401, 4.099, 7.425], [2.672, 6.286, 9.726], [8.881, 5.673, 12.027], [3.9, 1.782, 9.541], [5.628, 6.455, 15.478], [1.261, 5.97, 8.995], [7.242, 0.16, 11.614], [5.396, 5.759, 11.527], [1.036, 9.883, 9.268], [0.96, 5.557, 12.483], [4.566, 9.791, 5.15], [4.319, 6.324, 5.81], [8.239, 9.368, 11.854], [3.579, 7.598, 11.827], [6.931, 3.819, 21.994], [9.518, 2.066, 23.093], [4.268, 9.068, 23.086], [1.854, 4.954, 14.092], [9.52, 9.065, 23.09], [8.371, 0.319, 23.518], [5.522, 5.567, 21.51], [2.8, 5.568, 21.705], [1.684, 3.819, 21.997], [5.387, 5.704, 19.417], [5.487, 4.843, 15.606], [2.796, 0.342, 18.202], [9.517, 5.564, 23.092], [5.562, 3.821, 23.469], [9.22, 3.952, 19.389], [1.317, 3.937, 19.841], [0.311, 7.321, 23.459], [1.399, 2.792, 13.822], [6.544, 1.943, 17.777], [1.684, 7.319, 21.989], [6.738, 0.372, 19.905], [8.37, 3.819, 23.521], [9.0, 5.677, 17.191], [0.311, 3.814, 23.467], [9.557, 8.313, 16.381], [9.596, 2.492, 17.049], [0.341, 8.943, 19.356], [5.965, 0.295, 16.261], [4.304, 0.194, 19.582], [6.933, 7.314, 21.991], [2.642, -0.104, 14.077], [2.797, 2.071, 21.709], [4.104, 9.975, 16.912], [4.44, 7.167, 16.353], [6.263, 3.691, 19.765], [0.273, 2.061, 21.511], [0.682, 2.724, 15.883], [8.052, 5.565, 21.699], [6.806, 7.409, 19.834], [5.518, 2.077, 21.509], [6.934, 0.319, 21.991], [2.797, 9.069, 21.697], [5.588, 9.059, 19.4], [5.56, 0.32, 23.458], [9.591, -0.159, 16.441], [4.29, 3.541, 16.589], [8.371, 7.311, 23.518], [1.455, 7.22, 19.874], [8.047, 2.07, 21.704], [3.121, 7.322, 23.516], [7.888, 0.303, 15.831], [4.268, 2.07, 23.095], [9.737, -0.074, 18.42], [1.682, 0.318, 21.991], [4.036, 4.978, 18.165], [3.121, 0.317, 23.516], [6.65, 9.127, 17.701], [0.27, 9.07, 21.505], [5.562, 7.319, 23.462], [10.465, 6.431, 16.095], [7.819, 7.353, 17.704], [3.12, 3.822, 23.526], [4.269, 5.569, 23.095], [0.037, 5.487, 19.426], [5.52, 9.064, 21.502], [1.0, 5.804, 17.65], [7.06, 7.067, 15.796], [4.038, 2.224, 18.254], [0.277, 5.564, 21.512], [9.466, 7.468, 19.078], [0.311, 0.314, 23.465], [8.044, 9.066, 21.709], [0.049, 4.624, 15.184], [0.1, 2.134, 19.21], [7.914, 3.821, 17.718], [0.298, 0.837, 15.055], [5.685, 10.333, 11.412], [6.699, 5.673, 18.008], [2.827, 6.921, 17.88], [3.691, 8.736, 15.017], [7.217, 1.201, 12.832], [4.318, 7.487, 19.318], [1.782, 6.758, 15.143], [3.592, 5.216, 13.249], [2.532, 3.835, 15.848], [1.738, 9.04, 17.836], [5.029, 1.971, 15.492], [5.402, 9.924, 14.582], [5.561, 1.855, 19.398], [5.106, 1.062, 13.13], [1.492, 0.282, 19.848], [1.555, 1.712, 17.425], [0.181, 2.794, 9.823], [1.39, 0.953, 13.306]]}, "run_times": ["melt and quench of 2 cells with the learned potential PET-MAD, 64 runs (166 atoms): 3,038 to 5,411 s each on 4 vCPUs (AMD EPYC).", "r²SCAN relaxation, 128 runs (166 atoms): 117 to 782 s each on 16 vCPUs (AMD EPYC, Intel Xeon).", "HSE06 single point, 4 runs (166 atoms): 373 to 841 s each on 16 vCPUs (AMD EPYC, Intel Xeon)."]}